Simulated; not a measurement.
{"formula": "Lu6Ge4O17", "space_group": "P2/c", "property": "barrier to an ion's migration", "of": {"ion": "Lu", "charge": 3, "mechanism": "vacancy", "path": "the easiest that leads in all three directions"}, "method": {"name": "r²SCAN in a supercell, on paths from nudged elastic bands in the learned potential PET-MAD", "program": "The DFT code, with UPET 0.3.1 and ASE 3.30 for the paths", "known_error": ""}, "notes": ["The barrier is the least energy, above the lowest form of one isolated vacancy, at which the hops that were found join into one network in three directions. The energy to make the vacancy, its binding to other defects, and zero-point motion are left out.", "The potential's own figures and the size corrections come from structures that the learned potential PET-MAD relaxed and DFT didn't. The potential was trained on r²SCAN, and has no notion of charge.", "Each energy has its own size correction, for the strain between the defect and its periodic copies, which the potential finds in a cell of 324 atoms. By a sum over point charges, the charge's interaction with its copies makes the barrier too high by about 0.9 eV divided by the static permittivity, which wasn't calculated.", "The limiting hop is that of DFT's path, and needn't be the one that sets the potential's own barrier.", "An element's sites are numbered in the order in which the structure lists them.", "The search follows a limited number of forms and hops, and can miss a lower path.", "Fixed settings of the search for hops, unless a run says otherwise: BFGS relaxes the defect's forms to 0.015 eV/Å or for 150 steps, whichever comes first. Each hop is first relaxed halfway along, in up to 5 of the roomiest ways past the atoms in between. Only hops that may bear on a barrier, and a few more, get a band, by one of those ways. Another way gets one only if its middle lies below that band's top, so a lower way can be missed. A band starts with 5 to 9 images between its ends, and has springs of 1 eV/Å² and the improved tangent. FIRE moves it to 0.3 eV/Å or for 25 steps, and then, with its top image climbing and looser limits for the others, to 0.04 eV/Å or for 80 steps. A band that passes a resting place is split there. A top image that hasn't settled is then moved on its own, by BFGS. A hop is given up if its ends relax to other places, if over 0.12 eV/Å is left on its top image, or if an atom jumps over 2.2 Å between images. In a larger cell BFGS relaxes each form and saddle to 0.01 eV/Å or for 110 steps, with a saddle kept from moving along its unstable mode, or along its band if none is found. It counts as lost there if its fastest atom's distance to one of its 4 nearest neighbours changes by over 0.3 Å. Any band still running 120 minutes into the search is stopped, and so is any relaxation at 180 minutes.", "Fixed settings of the denser bands in PET-MAD: up to 12 hops that still have no saddle, and may decide the easiest path or the barrier that was asked for, get such bands from two starts, and keep the lower. Those have 7 to 35 images between their ends, whatever number the run has set, and springs of 5 eV/Å². FIRE moves them whole for up to 250 steps, and only then do their top images climb, by BFGS. They are given up 220 minutes into the search, and in this potential the search's other two limits on time are 180 minutes longer than usual.", "Fixed settings of DFT's correction of a hop: it takes up to 10 quasi-Newton steps, which start from the potential's force constants and move no atom over 0.2 Å. They end once the next is predicted to change the energy by under 0.02 eV, or 0.06 after the last that is allowed, and that change is added. A saddle whose first forces reach 0.15 eV/Å (rms) is also tested by a step off it, if any step is left.", "The remaining notes are on the crystal's structure and ground state.", "The gap in r²SCAN is typically 20 to 30% too narrow, by our tests."], "values": {"barrier_in_all_three_directions_eV": 1.88, "hops_calculated_in_DFT": [{"between": "Lu3 and Lu1", "length_Å": 4.8, "saddle_above_the_lowest_form_eV": 1.56}, {"between": "Lu3 and Lu3", "length_Å": 3.73, "saddle_above_the_lowest_form_eV": 1.72}, {"between": "Lu3 and Lu2", "length_Å": 3.48, "saddle_above_the_lowest_form_eV": 1.73}, {"between": "Lu1 and Lu1", "length_Å": 3.47, "direction": "in the ac plane", "saddle_above_the_lowest_form_eV": 1.75}, {"between": "Lu3 and Lu2", "length_Å": 3.4, "saddle_above_the_lowest_form_eV": 1.88}], "neighbours_of_the_moving_ion": {"at_the_limiting_saddle": "3 O at 1.99 to 2.19 Å", "nearest_other_atom_there": "O at 2.59 Å", "nearest_O_there_had_they_not_moved": "1.68 to 1.92 Å", "nearest_O_when_it_is_on_its_lattice_site": "6 at 2.16 to 2.27 Å"}, "size_correction_in_the_barrier_eV": -0.18, "by_the_learned_potential_alone": {"barrier_in_all_three_directions_eV": 1.92, "energies_along_the_limiting_hop_without_size_correction_eV": [0.05, 0.24, 0.79, 1.17, 1.67, 1.96, 1.46, 0.72, 0.46], "limiting_hop_bows_by_Å": 0.7}}, "structure": {"cell": {"a": 10.89, "b": 6.868, "c": 10.528, "beta": 111.58}, "sites": [["Lu", "4g", 0.073, 0.1617, 0.4266], ["Lu", "4g", 0.3304, 0.4053, 0.6946], ["Lu", "4g", 0.4515, 0.2533, 0.0256], ["Ge", "4g", 0.117, 0.3613, 0.8967], ["Ge", "4g", 0.2764, 0.0761, 0.229], ["O", "2e", 0, 0.5296, 0.25], ["O", "4g", 0.0549, 0.1558, 0.9488], ["O", "4g", 0.1286, 0.1426, 0.2482], ["O", "4g", 0.1461, 0.4477, 0.5128], ["O", "4g", 0.2573, 0.1122, 0.6119], ["O", "4g", 0.2597, 0.3239, 0.8623], ["O", "4g", 0.344, 0.2764, 0.1722], ["O", "4g", 0.4005, 0.0222, 0.3872], ["O", "4g", 0.4855, 0.4229, 0.6126]], "relaxed_in": "r²SCAN", "starting_structure": "a measured one from the Crystallography Open Database"}, "ground_state": {"method": "r²SCAN", "program": "dft", "energy_above_hull_meV_per_atom": 14, "magnetic_order": "none"}, "notes_on_the_results": {"notes": ["The supercell has 108 atoms and repeats every 12.0 Å, with the crystal's lattice held. The vacancy is made by removing Lu³⁺, against a uniform background charge, so no polaron goes with it. A real vacancy may take a lower charge than that.", "As the potential relaxes it, without DFT, the vacancy is lowest at Lu3. It is 0.42 eV higher at Lu2 and 0.43 eV higher at Lu1.", "The potential, which knows no charge, moves atoms of another element by over 0.7 Å, so DFT also started the charged vacancy without that move. The two starts ended differently. At its last step, settled or not, the one without the move lay about as low as the lowest form in r²SCAN.", "On the potential's vacancy and saddle, r²SCAN found forces of 0.13 eV/Å (rms). Relaxing them in r²SCAN moved atoms by up to 0.14 Å. That took 1 step for the vacancy and 1 step for the saddle.", "Of 14 candidate hops, the potential has a finished band for 13. With no correction for the cell's size, it has the limiting hop's top at 1.96 eV. The lowest hops that this calculation left to the potential are one from Lu3 to Lu2, of 4.02 Å, with its top at 2.11 eV; one from Lu2 to Lu2, of 3.44 Å in the ac plane, at 2.36 eV; one from Lu2 to Lu1, of 3.58 Å along ⟨111⟩, at 2.53 eV. Those with no finished band include one from Lu3 to Lu3, of 4.45 Å in the ac plane, whose roughly relaxed middle lies at 4.13 eV.", "The easiest path, which crosses the crystal along [201], takes 1.75 eV, by a calculation that rests partly on structures which only the potential relaxed.", "In the supercell the potential has 1.96 eV for the saddle that limits its own easiest path, and on the same structures, with no atom moved, a second potential, PET-OMat, has 1.98 eV."]}, "run_times": {"this_property": ["The learned potential PET-MAD, relaxations and nudged elastic bands for a vacancy's hops, then single points of the smaller cell in PET-OMat (107 atoms, at least 13 paths, minima and saddles relaxed again with 323 atoms): 46 min on 16 vCPUs (AMD EPYC).", "The learned potential PET-MAD, finite-difference Hessian to precondition DFT's steps, 7 runs (107 atoms): 89 s to 2.2 min each on 4 vCPUs, summing to 13 min.", "r²SCAN single point, 21 runs (107 atoms, 1 k-point, charged cell): 39 to 52 s each on 4 vCPUs, summing to 16 min.", "Together these used 14 vCPU-hours."]}}